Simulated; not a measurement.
{"material": "amorphous SiO₂/largely crystalline HfO₂ with an oxide layer of 75% Ga and 25% Tl", "family": "dipole layers between amorphous silica and largely crystalline hafnia", "design": {"dopant": "Tl", "codopant": "Ga", "share": 75}, "added_cations_1e14_per_cm2": {"Ga": 5.44, "Tl": 1.81}, "method": "Learned potentials made this structure. NEP89 quenched the two films, and PET-MAD relaxed them, and then, with every mass set to 25 u, melted the middle of the stack at 5000 K, held it at 3200 K for 4.5 ps, cooled it to 1400 K in 9 ps and then to 100 K, and relaxed it. r²SCAN at 500 eV (PAW, Γ point, dipole correction) then relaxed it for up to 12 steps, towards 0.12 eV/Å. Atoms tagged 0 stayed where the potentials put them, and those tagged 2 moved as one body. The undoped stacks' and crystalline oxides' values were calculated beforehand in the DFT code, with the same PAW files. A threshold shift is the vacuum step of a blank, which is the same stack with a layer of HfO₂, less this stack's.", "check_against_measurements": "This method missed its check: for six elements, differences between mean shifts were 0.32 V off, where 0.25 was allowed and predicting no change gives 0.44. That supports a large change's direction, and not its size. The other quantities are unchecked. No measured shift was compared for Ga. No measured shift was compared for Tl.", "limits": "There is no silicon channel, gate metal or fixed charge, and the layer was put at the interface by hand. The potentials have no explicit long-range electrostatics. PET-MAD's energies favour large dipoles more than r²SCAN's do, so it probably exaggerates differences between layers. The slab's free faces can set its gap. The melt's height is fixed by an assumed volume for each oxide, which the added thickness mostly repeats.", "note": "This is one small glass. Its step scatters from glass to glass by 0.6 to 1.2 V, depending on the layer, so only the mean of many is a prediction. A state's shares are as the DFT code divides it among the atoms, and another division would give other shares.", "zero_of_the_shifts": "The blank only adds HfO₂ to HfO₂, which should shift nothing, yet its vacuum step lies 0.26 ± 0.05 V from that of the stack with no layer, for an unknown cause. So the zero of these shifts is unsure by about that much, and those from the blank were mostly more negative than the measured ones.", "threshold_shift_of_all_cells_V": {"mean": -0.435, "standard_error": 0.077, "cells": 125, "mean_from_the_stack_with_no_layer": -0.174}, "r2SCAN": {"vacuum_step_hafnia_less_silica_eV": 0.737, "slab_gap_eV": 3.179, "highest_filled_state_shares": {"O": 0.95, "Si": 0.0, "Hf": 0.05, "Ga": 0.0, "Tl": 0.0}, "lowest_empty_state_shares": {"O": 0.54, "Si": 0.08, "Hf": 0.02, "Ga": 0.25, "Tl": 0.1}, "threshold_shift_V": -2.076, "largest_force_left_eV_per_angstrom": 0.097, "dopants": {"Ga": {"effective_coordination_number": 3.88, "oxygen_bond_angstrom": 1.853, "share_of_its_oxygens_on_Si": 0.52, "share_of_its_oxygens_on_Hf": 0.43}, "Tl": {"effective_coordination_number": 4.95, "oxygen_bond_angstrom": 2.806, "share_of_its_oxygens_on_Si": 0.67, "share_of_its_oxygens_on_Hf": 0.25}}, "Si_O_Si_bridges": 43, "oxygens_on_one_Si": 10, "O_O_bonds": 0}, "structure_from_the_learned_potentials": {"cell_angstrom": [10.5, 10.5, 29.0], "elements": "O Si O O O O Si O O O Si O O O Si O O Si O Si O Si O O O Si O Si Si O Si Si O O O O Si O O O O O Si O O O O O Si Si Si Si O O O O O O O O Si O O Si Si Si O O Si O Si O Hf O O O Hf Hf Hf O O O Hf Hf O O O Hf Hf O O Hf O O O O Hf O O Hf Hf Hf O O O O O O Hf O Hf O O O O O Hf O Hf Hf O Hf O Hf O O O O O O Hf O Hf O O O O O Hf Hf O O O O Ga O O O Ga O O Ga O Ga Ga O Tl O Tl O O Ga", "tags": "101011110110010110111010100010111101110000100001001010100100000101101100222222211122122112121111122112221122211121212121212121212211221212111211111111111111111111", "positions_angstrom": [[5.293, 9.331, 16.326], [9.276, 6.598, 8.902], [1.182, 9.84, 10.176], [2.996, 5.014, 5.184], [8.328, 1.268, 11.226], [6.847, 7.605, 11.549], [0.717, 6.03, 12.195], [9.442, 8.965, 11.616], [1.563, 6.036, 6.916], [8.794, 6.735, 10.417], [0.569, 9.1, 11.529], [9.256, 2.443, 7.469], [2.486, 1.594, 8.909], [7.502, 7.938, 15.562], [8.118, 1.306, 7.358], [7.571, 9.506, 10.058], [4.033, 8.514, 11.968], [5.619, 5.34, 8.456], [3.052, 0.69, 11.344], [2.539, 0.222, 9.833], [1.83, 5.526, 13.226], [3.418, 9.474, 7.439], [5.656, 5.704, 16.299], [8.483, 7.932, 8.383], [3.59, 0.062, 13.702], [4.455, 5.193, 5.887], [5.246, 6.572, 5.525], [1.819, 4.564, 6.252], [6.518, 9.175, 15.258], [4.248, 5.209, 7.545], [2.308, 0.663, 12.873], [0.241, 3.738, 10.291], [1.048, 7.571, 11.777], [0.958, 5.047, 10.894], [0.328, 7.123, 8.848], [7.253, 5.009, 12.073], [8.181, 8.232, 10.857], [1.931, 2.12, 13.402], [0.644, 3.569, 8.756], [4.739, 2.2, 7.602], [10.146, 8.079, 6.474], [4.772, 8.794, 6.863], [8.457, 4.827, 13.169], [6.522, 4.073, 7.936], [7.016, 1.912, 6.324], [3.622, 9.763, 9.041], [6.17, 6.789, 7.983], [5.821, 0.642, 11.102], [5.922, 2.996, 6.845], [5.887, 7.631, 6.61], [7.211, 0.566, 10.26], [8.675, 8.676, 6.958], [1.069, 10.095, 12.745], [8.685, 10.321, 7.006], [0.316, 2.382, 11.229], [0.257, 4.085, 6.149], [2.465, 3.141, 6.773], [9.729, 5.811, 12.806], [2.119, 8.528, 7.292], [7.323, 1.287, 8.773], [10.026, 3.853, 7.602], [3.101, 0.407, 6.706], [5.366, 3.873, 5.585], [6.207, 6.093, 11.534], [0.922, 7.451, 7.354], [9.175, 2.569, 11.556], [5.055, 6.259, 12.699], [9.201, 5.213, 8.003], [4.532, 7.715, 13.291], [5.584, 5.511, 10.102], [3.167, 1.871, 7.454], [7.318, 8.254, 6.12], [9.707, 2.407, 22.286], [8.352, 9.411, 23.746], [3.101, 5.906, 23.756], [8.351, 5.906, 23.748], [9.72, 5.906, 22.279], [7.05, 4.154, 23.385], [9.719, 9.408, 22.277], [9.11, 5.954, 20.097], [0.542, 2.818, 16.061], [6.636, 7.457, 18.514], [1.805, 7.656, 23.386], [7.056, 7.657, 23.377], [1.396, 6.575, 19.08], [8.293, 0.671, 21.796], [5.902, 2.409, 23.814], [10.346, 2.324, 17.802], [8.338, 7.809, 19.623], [3.043, 4.149, 21.805], [7.053, 9.462, 19.876], [1.797, 0.659, 23.393], [3.241, 4.279, 15.097], [4.296, 9.42, 20.181], [6.542, 4.577, 19.001], [8.575, 5.681, 17.375], [5.507, 9.285, 18.533], [0.649, 2.407, 23.816], [5.572, 4.154, 22.001], [3.317, 10.16, 16.129], [5.567, 2.734, 18.698], [4.467, 5.907, 22.284], [0.324, 4.154, 22.003], [5.912, 5.912, 23.806], [1.295, 1.146, 18.672], [8.304, 2.64, 17.561], [3.056, 7.659, 21.802], [5.571, 0.661, 22.001], [4.455, 2.408, 22.293], [10.363, 4.16, 18.56], [2.916, 0.588, 19.708], [4.273, 6.093, 20.17], [5.913, 9.405, 23.807], [9.354, 0.405, 17.933], [5.582, 7.658, 21.99], [1.514, 9.524, 16.664], [7.05, 0.66, 23.385], [9.529, 2.294, 20.075], [4.467, 9.408, 22.285], [0.356, 9.637, 18.366], [3.093, 2.41, 23.774], [2.867, 7.581, 19.754], [8.294, 4.148, 21.797], [8.437, 4.05, 19.56], [0.66, 5.91, 23.81], [4.054, 7.719, 18.116], [3.101, 9.41, 23.758], [4.207, 2.147, 20.019], [0.323, 0.661, 22.002], [3.042, 0.67, 21.807], [5.182, 5.966, 18.397], [5.723, 8.837, 13.801], [1.798, 4.154, 23.392], [8.344, 2.409, 23.765], [1.774, 9.332, 19.752], [0.334, 7.658, 21.993], [7.029, 2.419, 20.048], [8.307, 7.659, 21.792], [8.105, 0.733, 19.662], [0.035, 6.015, 17.75], [9.551, 9.476, 20.135], [0.659, 9.404, 23.809], [4.212, 4.186, 17.928], [1.058, 6.241, 16.066], [4.762, 10.157, 12.18], [7.936, 5.111, 14.616], [9.724, 7.963, 18.044], [6.477, 0.713, 18.185], [2.068, 2.741, 15.158], [3.141, 1.524, 15.925], [3.87, 0.076, 18.007], [4.759, 4.076, 16.14], [9.096, 3.782, 10.423], [7.234, 1.433, 16.578], [2.41, 6.013, 14.905], [5.775, 2.603, 16.513], [10.054, 8.509, 15.028], [7.319, 0.109, 15.284], [3.484, 3.887, 12.082], [8.892, 3.241, 12.992], [3.519, 7.46, 14.53], [7.453, 6.118, 16.038]]}, "structure_after_r2SCAN": {"cell_angstrom": [10.5, 10.5, 29.0], "elements": "O Si O O O O Si O O O Si O O O Si O O Si O Si O Si O O O Si O Si Si O Si Si O O O O Si O O O O O Si O O O O O Si Si Si Si O O O O O O O O Si O O Si Si Si O O Si O Si O Hf O O O Hf Hf Hf O O O Hf Hf O O O Hf Hf O O Hf O O O O Hf O O Hf Hf Hf O O O O O O Hf O Hf O O O O O Hf O Hf Hf O Hf O Hf O O O O O O Hf O Hf O O O O O Hf Hf O O O O Ga O O O Ga O O Ga O Ga Ga O Tl O Tl O O Ga", "tags": "101011110110010110111010100010111101110000100001001010100100000101101100222222211122122112121111122112221122211121212121212121212211221212111211111111111111111111", "positions_angstrom": [[5.385, 9.263, 16.243], [9.276, 6.598, 8.902], [1.187, 9.832, 10.159], [2.996, 5.014, 5.184], [8.343, 1.244, 11.207], [6.868, 7.592, 11.523], [0.767, 6.004, 12.178], [9.464, 8.959, 11.591], [1.563, 6.036, 6.916], [8.802, 6.727, 10.409], [0.593, 9.081, 11.519], [9.256, 2.443, 7.469], [2.486, 1.594, 8.909], [7.568, 7.896, 15.433], [8.118, 1.306, 7.358], [7.586, 9.499, 10.042], [4.069, 8.486, 11.919], [5.619, 5.34, 8.456], [3.064, 0.681, 11.324], [2.542, 0.221, 9.837], [1.908, 5.53, 13.187], [3.418, 9.474, 7.439], [5.716, 5.66, 16.216], [8.483, 7.932, 8.383], [3.641, 0.024, 13.66], [4.455, 5.193, 5.887], [5.246, 6.572, 5.525], [1.819, 4.564, 6.252], [6.601, 9.152, 15.172], [4.248, 5.209, 7.545], [2.351, 0.631, 12.855], [0.262, 3.721, 10.296], [1.057, 7.545, 11.733], [0.996, 5.023, 10.874], [0.328, 7.123, 8.848], [7.3, 4.989, 12.019], [8.2, 8.23, 10.848], [1.969, 2.082, 13.385], [0.644, 3.569, 8.756], [4.739, 2.2, 7.602], [10.146, 8.079, 6.474], [4.772, 8.794, 6.863], [8.492, 4.792, 13.134], [6.522, 4.073, 7.936], [7.016, 1.912, 6.324], [3.622, 9.763, 9.041], [6.17, 6.789, 7.983], [5.824, 0.619, 11.082], [5.922, 2.996, 6.845], [5.887, 7.631, 6.61], [7.215, 0.552, 10.255], [8.675, 8.676, 6.958], [1.121, 10.052, 12.732], [8.685, 10.321, 7.006], [0.335, 2.352, 11.212], [0.257, 4.085, 6.149], [2.465, 3.141, 6.773], [9.781, 5.754, 12.775], [2.119, 8.528, 7.292], [7.323, 1.287, 8.773], [10.026, 3.853, 7.602], [3.101, 0.407, 6.706], [5.366, 3.873, 5.585], [6.244, 6.075, 11.517], [0.922, 7.451, 7.354], [9.196, 2.537, 11.54], [5.095, 6.234, 12.676], [9.201, 5.213, 8.003], [4.568, 7.695, 13.246], [5.594, 5.502, 10.089], [3.167, 1.871, 7.454], [7.318, 8.254, 6.12], [9.825, 2.314, 22.21], [8.47, 9.318, 23.671], [3.22, 5.814, 23.681], [8.47, 5.813, 23.672], [9.838, 5.813, 22.204], [7.169, 4.061, 23.31], [9.838, 9.315, 22.202], [9.211, 5.875, 19.998], [0.626, 2.793, 16.038], [6.755, 7.367, 18.417], [1.923, 7.563, 23.311], [7.175, 7.564, 23.302], [1.501, 6.508, 19.004], [8.412, 0.578, 21.72], [6.02, 2.316, 23.739], [10.445, 2.247, 17.78], [8.448, 7.725, 19.548], [3.162, 4.056, 21.73], [7.16, 9.369, 19.791], [1.915, 0.566, 23.318], [3.342, 4.223, 15.019], [4.412, 9.336, 20.1], [6.653, 4.49, 18.916], [8.683, 5.627, 17.251], [5.617, 9.194, 18.458], [0.768, 2.314, 23.74], [5.691, 4.061, 21.926], [3.404, 10.089, 16.1], [5.675, 2.642, 18.62], [4.586, 5.814, 22.208], [0.442, 4.061, 21.928], [6.03, 5.819, 23.73], [1.408, 1.058, 18.604], [8.408, 2.574, 17.491], [3.174, 7.566, 21.726], [5.69, 0.568, 21.926], [4.574, 2.315, 22.217], [10.44, 4.084, 18.521], [3.024, 0.501, 19.651], [4.39, 6.008, 20.089], [6.031, 9.312, 23.732], [9.459, 0.327, 17.87], [5.701, 7.566, 21.914], [1.6, 9.435, 16.582], [7.168, 0.567, 23.309], [9.635, 2.191, 19.986], [4.585, 9.316, 22.21], [0.461, 9.553, 18.318], [3.211, 2.317, 23.699], [2.98, 7.496, 19.686], [8.412, 4.055, 21.722], [8.526, 3.958, 19.519], [0.778, 5.818, 23.735], [4.161, 7.642, 18.04], [3.219, 9.317, 23.682], [4.322, 2.058, 19.933], [0.442, 0.568, 21.927], [3.161, 0.578, 21.731], [5.292, 5.88, 18.333], [5.774, 8.836, 13.712], [1.917, 4.061, 23.317], [8.462, 2.316, 23.69], [1.89, 9.247, 19.676], [0.452, 7.565, 21.917], [7.127, 2.324, 19.975], [8.425, 7.566, 21.717], [8.205, 0.639, 19.602], [0.121, 5.919, 17.704], [9.661, 9.387, 20.057], [0.778, 9.311, 23.733], [4.314, 4.101, 17.847], [1.148, 6.172, 16.013], [4.829, 10.114, 12.206], [7.938, 5.07, 14.56], [9.827, 7.887, 17.96], [6.587, 0.63, 18.094], [2.147, 2.694, 15.15], [3.218, 1.45, 15.857], [3.982, 0.007, 17.941], [4.875, 4.006, 16.07], [9.117, 3.755, 10.41], [7.353, 1.377, 16.508], [2.515, 5.96, 14.88], [5.88, 2.526, 16.413], [10.207, 8.348, 15.037], [7.397, 0.076, 15.185], [3.574, 3.852, 12.17], [8.908, 3.202, 12.97], [3.573, 7.446, 14.49], [7.51, 6.102, 15.987]]}, "run_times": ["melt and quench of 2 cells with the learned potential PET-MAD, 64 runs (162 atoms): 3,101 to 7,456 s each on 4 vCPUs (AMD EPYC, Intel Xeon).", "r²SCAN relaxation, 126 runs (162 atoms): 112 to 1,014 s each on 16 vCPUs (AMD EPYC, Intel Xeon).", "HSE06 single point, 4 runs (162 atoms): 435 to 557 s each on 16 vCPUs (AMD EPYC)."]}